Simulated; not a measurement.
{"formula": "Er2CI2", "space_group": "P-3m1", "property": "refractive index and optical absorption", "method": {"name": "r²SCAN+rVV10 by independent particles, moved to HSE06's gap, without excitons, local fields, phonons or spin–orbit coupling", "program": "our DFT code", "known_error": "We have no test with 4f electrons held in the core, and in our tests on 54 other crystals with direct gaps over 1.2 eV, it missed the refractive index measured below the gap by 3% on average."}, "notes": ["Local fields would lower the index and the absorption most for light polarised perpendicular to its layers. In our tests on four layered semiconductors, that index less the one within the layers was 0.2 to 0.6 too high, so a large birefringence may be half the real one, and a small one many times too small or of the wrong sign. If p, d or f levels of I form a band edge, spin–orbit coupling mixes them, which can shrink the spread between polarisations. The 4f electrons of Er are held in the core, so every transition from or to them is missing, and the real crystal can absorb light below these onsets.", "The onsets share the error of HSE06's gap. In our tests on six semiconductors with 4f electrons in the core, HSE06's gap was narrower than the measured one, mostly an edge of absorption, by 0.35 eV on average and by up to 0.6.", "The remaining notes are on the crystal's structure and ground state.", "Er is calculated as trivalent, with its 4f electrons held in the core, so their moment and levels are left out. Its PAW file is pslibrary's, regenerated with an added f projector that was set by agreement with VASP.", "With spin–orbit coupling a gap in r²SCAN+rVV10 is usually too narrow, so it needn't be nearer the real one than the gap without.", "The ground state's values with spin–orbit coupling are our DFT code's without it, plus the changes that VASP finds in r²SCAN, since our DFT code can't add it with our PAW files that hold 4f electrons in the core."], "caution": "Some of these results are doubtful; see the notes after them.", "structure": {"cell": {"a": 3.807, "c": 10.377}, "sites": [["Er", "2d", "1/3", "2/3", 0.1234], ["C", "1a", 0, 0, 0], ["I", "2d", "1/3", "2/3", 0.671]], "relaxed_in": "r²SCAN+rVV10", "starting_structure": "a calculated one, made by putting other elements into a structure from the Materials Project or the Crystallography Open Database and relaxing it with the learned potential PET-OMat"}, "values": {"refractive_index_at_long_wavelengths": 2.78, "electronic_permittivity": 7.74, "refractive_index_at_589_nm": 2.71, "refractive_index_at_589_nm_by_polarisation": {"across c": 2.7, "along c": 2.83}, "birefringence_at_long_wavelengths": 0.291, "birefringence_at_589_nm": 0.127, "abbe_number": null, "onset_of_direct_absorption_at_1_per_μm_eV": 1.62, "onset_above_band_gap_eV": 0.56, "onset_of_direct_absorption_at_10_per_μm_eV": 1.63, "direct_absorption_at_589_nm_per_μm": 17, "efficiency_of_an_ideal_solar_cell_0.5_μm_thick_by_direct_absorption_percent": 17.3}, "ground_state": {"method": "r²SCAN+rVV10", "program": "our DFT code", "energy_above_hull_meV_per_atom": 0, "magnetic_order_without_4f_moments": "none"}, "notes_on_the_results": {"notes": ["Every transition is moved up by 0.44 eV, which makes the least direct gap 1.62 eV, as in HSE06. The band gap in HSE06 is 1.06 eV, and without phonons nothing is absorbed between the two.", "The transition across r²SCAN+rVV10's least direct gap, at M, is allowed: its Kane energy 2|p|²/m is 1.29 eV, as a mean over polarisations (1.9 across c and 0.00 along c).", "Some polarisation reaches 1 per μm at 1.62 eV, and at 1.77 eV all of them do, a spread of 0.15 eV. By axis, it is first reached at 1.62 eV across c and 1.77 eV along c.", "Up to 9 eV, the mean ε₂, smoothed by 0.1 eV, has peaks of 5.9 at 1.8 eV, 5.7 at 3.1 eV and 11 at 6.6 eV.", "Light of 589 nm lies above the direct gap, so the index there is the real part of a complex one, which we haven't tested and which can change fast with the wavelength. The mean index doesn't rise from 656 nm to 486, where it is 2.93 and 2.68, so it has no Abbe number.", "Sunlight (AM1.5G) offers 45.1 mA/cm² above the band gap of 1.06 eV, of which a film 500 nm thick on a mirror, with no reflection at its front, absorbs 24.8 by direct transitions. With only the radiative loss of a perfect absorber with that gap, a film's efficiency would be 17.3%. With so indirect a gap a real film also absorbs with a phonon's help, as silicon does, and could be far more efficient.", "Spin–orbit coupling, which is left out, narrows the least direct gap by an estimated 0.06 eV, and may move the onsets by as much.", "The remaining notes are on the crystal's structure and ground state.", "The ground state's band edges weren't searched for again with spin–orbit coupling, so its gap with that may be too wide.", "At its size, the gap in r²SCAN+rVV10 is typically 20 to 40% too narrow, by our tests, and can be under half the real one."]}, "run_times": {"this_property": ["Our DFT code, HSE06 single point with band energies (5 atoms, 144 k-points, bands at 3 k-points): 46 s on 16 vCPUs (AMD EPYC).", "Our DFT code, r²SCAN+rVV10 single point with independent-particle optics (5 atoms, 243 k-points, 65 bands, k·p interpolation between the k-points): 39 s on 4 vCPUs (Intel Xeon).", "Our DFT code, r²SCAN+rVV10 single point with independent-particle optics (5 atoms, 243 k-points, 1 k-point for the optics, 19 empty bands): 21 s on 4 vCPUs (Intel Xeon).", "Together these used 16 vCPU-minutes."]}}